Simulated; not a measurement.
{"material": "amorphous Hf₀.₈Ti₀.₂O₂ on GaN", "family": "amorphous insulators on GaN and silicon carbide", "design": {"channel": "GaN", "host": "Hf", "guest": "Ti", "share": 0.2, "nitrogen": 0}, "what": "band alignment of amorphous Hf₀.₈Ti₀.₂O₂ on GaN(0001)", "method": "The line-up is the mean of 10 stacks in r²SCAN, and the insulator's edges are the median of 6 vibrating cells in dielectric-dependent PBE0. All were quenched with the learned potential PET-MAD. The channel's edges are HSE06's, with spin–orbit coupling. The code is our DFT code, but for the channel's lattice and spin–orbit shift and the permittivity, which are VASP's. The interfaces are abrupt, with no interlayer. A stack has a gap if r²SCAN gives it over 0.3 eV at its one k-point. The others are averaged in, and the barriers are unsound if they are the majority. The optical permittivity is from r²SCAN in VASP.", "check_against_measurements": {"summary": "Barriers for holes were compared with 18 photoemission values from three groups, mostly of simple oxides on GaN. A change of insulator within one group's values was 0.63 eV off, against 1.03 eV for predicting no change, but among the metal oxides alone it was hardly better than predicting no change. Barriers for electrons failed the same check (1.6 eV off, no better than no change), and oxynitrides, the interface's own dipole and the other properties are unchecked.", "properties": {"barrier for holes": {"bar": "missed, with an error in a change of 0.63 eV, where 0.5 was allowed and predicting no change gives 1.03", "least_change_taken_as_resolved": "0.65 eV"}}, "failed": {"barrier for electrons": "an error in a change of 1.63 eV, against a bar of 0.50 and 1.60 for predicting no change"}}, "known_limit": "Against 12 measured cases on GaN and SiC, ten of this method's conduction edges were within about 0.8 eV, as often high as low. MgO's was about 3 eV too low, and that of an oxide of Al and Ti 1.5 eV too high. So a change in the barrier for electrons between insulators was no better than predicting none.", "caveats": ["By our own rule, a cell is partly crystallised if its cations' strongest Bragg peak is over half a perfect crystal's. Glassy ones have 0.15 to 0.4 of it, and some lie between.", "The hybrid's gaps of these glasses can miss those of real films by about 2 eV either way. Silica's is 9.9 eV against a measured 8.9 (Afanas'ev and Stesmans, 2000), and MgO's barriers on GaN are 2.3 eV for holes and 0.1 for electrons, against a measured 1.2 and 2.8 (Supardan and colleagues, 2019)."], "against_photoemission": "This very pair wasn't compared. In the check's HfO₂ on GaN, the barrier for holes is 0.31 eV above the median of 2 series of measurements (whose values span 1.3 eV). This design may miss by another amount.", "percent_of_stacks_with_a_gap": 100.0, "channel_gap_ev": 3.154, "values": {"electron_barrier_ev": 1.257, "hole_barrier_ev": 1.183, "insulator_gap_ev": 5.593, "density_g_cm3": 7.805, "optical_permittivity": 4.188}, "standard_errors_of_sampling": {"electron_barrier_ev": 0.147, "hole_barrier_ev": 0.125, "insulator_gap_ev": 0.161, "density_g_cm3": 0.136, "optical_permittivity": 0.069}, "partly_crystallised_but_counted_with_the_rest": {"stacks": "0 of 10", "cells_of_the_glass": "0 of 6"}, "definitions": "The barrier for holes is the channel's valence edge less the insulator's, and that for electrons is the insulator's conduction edge less the channel's. By our own rule, the glass's valence edge passes over one filled level for every 20 anions, which in oxides usually puts it 0.2 to 0.7 eV under the highest, and with nitrogen can put it further. Its conduction edge passes over up to as many empty levels that are spread over fewer than ten atoms.", "run_times": ["r²SCAN and HSE06 on the channel's crystal in our DFT code (4 atoms): 11 s on 16 vCPUs (Intel Xeon).", "melt, quench and vibrations of the glass with PET-MAD, 6 runs (105 atoms): 1,038 to 2,885 s each on 4 vCPUs (AMD EPYC, Intel Xeon).", "r²SCAN relaxation of the glass in our DFT code, 6 runs (105 atoms): 262 to 854 s each on 16 vCPUs (AMD EPYC, Intel Xeon).", "levels of the glass in our DFT code, once with HSE06 and twice with dielectric-dependent PBE0, 6 runs (105 atoms): 416 to 771 s each on 16 vCPUs (AMD EPYC, Intel Xeon).", "melt and quench of the insulator on the channel with PET-MAD, 10 runs (282 atoms): 707 to 2,225 s each on 16 vCPUs (AMD EPYC, Intel Xeon).", "r²SCAN relaxation of the stack in our DFT code, 10 runs (372 atoms): 356 to 1,303 s each on 16 vCPUs (AMD EPYC, Intel Xeon)."]}